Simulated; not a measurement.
{"formula": "HfAu6Zn5", "space_group": "P2/m", "property": "relaxed structure and formation energy", "method": {"name": "r²SCAN", "program": "our DFT code", "known_error": "On alloys and other crystals with few anions or none in our tests, it missed measured formation enthalpies by 0.05 eV per atom and volumes by 1.5% on average. Its competing phases and elements may have used any of our builds. Put on one zero, their energies agreed within 0.13 meV per atom in nine of ten, but about one magnetic run in fifty ended in another state."}, "notes": ["The values with spin–orbit coupling rest on a further run, with no atom moved. All the others leave it out. In our tests on six compounds, our DFT code and VASP differed by 0.01 eV per atom on average in the coupling's effect on the formation energy.", "The hull is built from a list of measured and predicted phases of these elements, in the same method. Most of those were relaxed by a learned potential and then loosely by DFT, which in a few left the potential's cell as it was.", "In our tests the cohesive energies of 22 transition metals missed by 0.4 eV per atom on average, and a compound carries its elements' errors in proportion.", "The states at the Fermi level are averaged over about 0.1 eV.", "A label such as Au1 counts that element's sites, in the structure's order.", "The formation energy is relative to hcp Hf, fcc Au and hcp Zn.", "Our list of phases has no other structure of this formula, so none was compared."], "values": {"formation_energy_eV_per_atom": -0.27, "energy_above_hull_meV_per_atom": 44, "cohesive_energy_eV_per_atom": 3.13, "band_gap_eV": 0.0, "states_at_fermi_level_per_eV_per_atom": 0.26, "unenhanced_sommerfeld_coefficient_mJ_per_K2_per_mol_of_atoms": 0.62, "density_g_per_cm3": 14.27, "volume_Å3_per_atom": 16.36, "magnetic_order": "none", "formation_energy_with_spin_orbit_eV_per_atom": -0.282, "band_gap_with_spin_orbit_eV": 0.0, "states_at_fermi_level_with_spin_orbit_per_eV_per_atom": 0.27, "dimensions_of_bonding": 3, "is_polar": false, "nearest_neighbours_Å": {"Au–Zn": 2.69, "Hf–Au": 2.82}, "neighbours": {"Hf": "8 Au (4 at 2.82 and 4 at 2.83 Å) and 6 Zn (2 at 3.15, 2 at 3.17 and 2 at 3.21 Å)", "Au1": "6 Zn (2 at 2.69, 2 at 2.74 and 2 at 2.77 Å), 2 Hf at 2.82 Å and 6 Au at 3.06 to 3.35 Å", "Au2": "7 Zn at 2.72 to 2.81 Å, 1 Hf at 2.83 Å and 6 Au at 3.08 to 3.26 Å", "Zn1": "8 Au (4 at 2.74 and 4 at 2.81 Å), 4 Zn (2 at 3.15 and 2 at 3.18 Å) and 2 Hf at 3.21 Å", "Zn2": "8 Au (2 at 2.75, 2 at 2.77 and 4 at 2.79 Å), 2 Hf at 3.15 and 3.17 Å and 4 Zn (2 at 3.21, 1 at 3.24 and 1 at 3.28 Å)", "Zn3": "8 Au (2 at 2.69, 2 at 2.72 and 4 at 2.77 Å) and 6 Zn at 3.15 to 3.26 Å"}, "lowest_mixture_of_other_formulas": [{"formula": "AuZn", "space_group": "P2_13", "share_of_atoms": 0.583, "formation_energy_eV_per_atom": -0.232, "structure_is_by_analogy": true}, {"formula": "HfAu2", "space_group": "I4/mmm", "share_of_atoms": 0.25, "formation_energy_eV_per_atom": -0.596, "structure_is_from": "the Materials Project"}, {"formula": "AuZn3", "space_group": "Pm-3n", "share_of_atoms": 0.167, "formation_energy_eV_per_atom": -0.18, "structure_is_from": "the Materials Project"}], "energy_above_that_mixture_meV_per_atom": 44}, "structure": {"cell": {"a": 4.538, "b": 6.413, "c": 7.1, "beta": 108.14}, "sites": [["Hf", "1a", 0, 0, 0], ["Au", "2j", 0.5, 0.2615, 0], ["Au", "4o", 0.1717, 0.2531, 0.3441], ["Zn", "1b", 0, 0.5, 0], ["Zn", "2m", 0.3377, 0, 0.6738], ["Zn", "2n", 0.3364, 0.5, 0.6724]], "relaxed_in": "r²SCAN", "before_relaxation": {"source": "a calculated one from the Alexandria database", "space_group": "P2/m", "cell": {"a": 4.612, "b": 6.427, "c": 7.179, "beta": 107.52}, "sites": [["Hf", "1a", 0, 0, 0], ["Au", "2j", 0.5, 0.26, 0], ["Au", "4o", 0.1716, 0.2519, 0.3437], ["Zn", "1b", 0, 0.5, 0], ["Zn", "2m", 0.3395, 0, 0.6758], ["Zn", "2n", 0.3352, 0.5, 0.6726]]}}, "notes_on_the_results": {"notes": ["DFT reaches this structure both by itself and after a learned potential has taken the relaxation's first steps. No distortion of lower symmetry was looked for, except any that an order of spins or orbitals brings, so the crystal may be unstable against one.", "The crystal's structure is within 0.1 Å of space group Cmmm.", "The AuZn in the mixture lies 10 meV per atom below a measured form, which is in space group Pm-3m (COD 1510322).", "No lower state came from starting with parallel or opposed spins."]}, "run_times": {"relaxation_and_ground_state": ["The learned potential PET-MAD, first guess at the structure, which DFT may not use (12 atoms): 15 s on 4 vCPUs (AMD EPYC).", "Our DFT code, r²SCAN single point, 7 runs (12 atoms): from 26 s (162 k-points, light settings) to 32 s (180 k-points, light settings) on 4 vCPUs (Intel Xeon), summing to 3.4 min.", "Our DFT code, r²SCAN single point, 7 runs (spin-polarised, light settings): from 10 s (12 atoms, 162 k-points) to 23 s (24 atoms, 84 k-points) on 16 vCPUs, summing to 2.0 min.", "Our DFT code, r²SCAN relaxation, 4 runs (12 atoms): from 10 s (72 k-points, 4 steps) to 29 s (432 k-points, 6 steps) on 16 vCPUs, summing to 82 s.", "Our DFT code, r²SCAN single point with band energies (12 atoms, 216 k-points, bands at 340 k-points): 18 s on 16 vCPUs (AMD EPYC).", "Our DFT code, r²SCAN single point with density of states (12 atoms, 96 k-points, 768-point k-mesh for the density of states): 15 s on 16 vCPUs (Intel Xeon).", "Our DFT code, r²SCAN+SOC single point with density of states (12 atoms, 96 k-points, 768-point k-mesh for the density of states): 75 s on 16 vCPUs (Intel Xeon).", "Together these used 97 vCPU-minutes."]}}